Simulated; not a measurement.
{"material": "amorphous SiO₂/largely crystalline HfO₂ with an oxide layer of 75% Lu and 25% Be", "family": "dipole layers between amorphous silica and largely crystalline hafnia", "design": {"dopant": "Lu", "codopant": "Be", "share": 25}, "added_cations_1e14_per_cm2": {"Be": 1.81, "Lu": 5.44}, "method": "Learned potentials made this structure. NEP89 quenched the two films, and PET-MAD relaxed them, and then, with every mass set to 25 u, melted the middle of the stack at 5000 K, held it at 3200 K for 4.5 ps, cooled it to 1400 K in 9 ps and then to 100 K, and relaxed it. r²SCAN at 500 eV (PAW, Γ point, dipole correction) then relaxed it for up to 12 steps, towards 0.12 eV/Å. Atoms tagged 0 stayed where the potentials put them, and those tagged 2 moved as one body. The undoped stacks' and crystalline oxides' values were calculated beforehand in the DFT code, with the same PAW files. A threshold shift is the vacuum step of a blank, which is the same stack with a layer of HfO₂, less this stack's.", "check_against_measurements": "This method missed its check: for six elements, differences between mean shifts were 0.32 V off, where 0.25 was allowed and predicting no change gives 0.44. That supports a large change's direction, and not its size. The other quantities are unchecked. No measured shift was compared for Be. No measured shift was compared for Lu.", "limits": "There is no silicon channel, gate metal or fixed charge, and the layer was put at the interface by hand. The potentials have no explicit long-range electrostatics. PET-MAD's energies favour large dipoles more than r²SCAN's do, so it probably exaggerates differences between layers. The slab's free faces can set its gap. The melt's height is fixed by an assumed volume for each oxide, which the added thickness mostly repeats.", "note": "This is one small glass. Its step scatters from glass to glass by 0.6 to 1.2 V, depending on the layer, so only the mean of many is a prediction. A state's shares are as the DFT code divides it among the atoms, and another division would give other shares.", "zero_of_the_shifts": "The blank only adds HfO₂ to HfO₂, which should shift nothing, yet its vacuum step lies 0.26 ± 0.05 V from that of the stack with no layer, for an unknown cause. So the zero of these shifts is unsure by about that much, and those from the blank were mostly more negative than the measured ones. This layer's mean shift is negative from the blank and positive from the stack with no layer, so the calculation doesn't show which way it moves a threshold.", "threshold_shift_of_all_cells_V": {"mean": -0.246, "standard_error": 0.077, "cells": 128, "mean_from_the_stack_with_no_layer": 0.019}, "r2SCAN": {"vacuum_step_hafnia_less_silica_eV": -0.76, "slab_gap_eV": 4.422, "highest_filled_state_shares": {"O": 0.9, "Si": 0.0, "Hf": 0.05, "Lu": 0.05, "Be": 0.0}, "lowest_empty_state_shares": {"O": 0.41, "Si": 0.01, "Hf": 0.57, "Lu": 0.01, "Be": 0.0}, "threshold_shift_V": -0.858, "largest_force_left_eV_per_angstrom": 0.107, "dopants": {"Be": {"effective_coordination_number": 2.97, "oxygen_bond_angstrom": 1.582, "share_of_its_oxygens_on_Si": 0.5, "share_of_its_oxygens_on_Hf": 0.5}, "Lu": {"effective_coordination_number": 5.46, "oxygen_bond_angstrom": 2.22, "share_of_its_oxygens_on_Si": 0.48, "share_of_its_oxygens_on_Hf": 0.57}}, "Si_O_Si_bridges": 40, "oxygens_on_one_Si": 17, "O_O_bonds": 0}, "structure_from_the_learned_potentials": {"cell_angstrom": [10.5, 10.5, 29.0], "elements": "O O O O O O Si Si O Si Si O Si Si O O O Si O O O O O Si O Si O O O O O O Si O O Si Si Si O Si O O O O Si O O O Si O O Si Si Si O Si O O O Si O Si O O O Si O O O Si O O O Hf O Hf O O Hf O O O O O Hf Hf O O O O O O Hf O Hf O O O O Hf O O O O O O Hf Hf Hf Hf O O Hf O O O Hf Hf O O O Hf O O O Hf Hf Hf O Hf O O O Hf Hf O O Hf O O O O O Hf Lu O O O Be O O Lu Lu O O Lu Be Lu O O O Lu O", "tags": "0100101101011100000011111000011001011101100101010000111000100011111111112112211222121222121121121111222111121211222221222121222221211211121121111111111111111111111", "positions_angstrom": [[6.141, 8.973, 7.525], [0.233, 1.888, 11.96], [9.391, 1.949, 9.285], [10.166, 5.298, 6.479], [0.978, 7.851, 10.127], [6.963, 2.756, 8.638], [8.343, 3.212, 9.433], [5.769, 1.917, 16.572], [1.742, 6.793, 5.707], [4.287, 8.726, 10.715], [8.683, 5.002, 7.085], [8.674, 0.495, 11.311], [6.969, 2.044, 13.937], [1.313, 0.04, 16.338], [5.403, 3.307, 6.68], [3.148, 7.397, 7.884], [1.824, 9.548, 8.208], [3.17, 6.574, 6.479], [3.683, 3.306, 8.658], [4.172, 9.455, 9.275], [5.405, 9.003, 14.129], [6.987, 5.837, 10.761], [8.382, 7.719, 12.327], [3.156, 3.843, 10.141], [2.886, 8.862, 11.633], [0.199, 6.823, 6.23], [8.494, 9.266, 6.801], [4.538, 7.1, 5.751], [6.724, 8.22, 5.23], [2.694, 2.538, 11.008], [1.89, 2.672, 17.871], [7.877, 6.436, 6.864], [0.592, 8.653, 8.795], [4.44, 4.618, 10.816], [10.077, 9.801, 9.279], [9.03, 0.415, 9.695], [9.522, 8.318, 13.399], [6.412, 4.622, 15.018], [7.638, 0.006, 9.04], [0.895, 5.281, 11.544], [6.426, 3.54, 13.804], [3.407, 5.007, 6.731], [8.854, 4.558, 8.659], [1.688, 6.552, 12.214], [5.357, 8.448, 6.168], [6.088, 0.987, 13.145], [4.016, 9.436, 6.51], [2.64, 0.032, 15.476], [8.147, 7.855, 6.019], [7.968, 3.675, 6.4], [6.979, 1.038, 6.692], [7.304, 10.127, 7.513], [1.687, 2.583, 12.29], [5.476, 5.756, 10.187], [7.782, 5.435, 15.136], [4.506, 4.257, 7.647], [0.11, 7.644, 7.632], [5.345, 5.358, 8.56], [4.722, 7.184, 10.497], [3.329, 9.028, 7.959], [9.567, 7.525, 5.251], [6.842, 2.643, 7.028], [8.338, 3.152, 11.093], [0.498, 1.426, 15.866], [5.291, 9.624, 11.53], [9.128, 1.974, 11.946], [1.229, 4.103, 12.66], [6.356, 3.632, 16.347], [9.835, 5.623, 11.356], [1.476, 8.044, 11.659], [8.759, 9.658, 14.013], [2.505, 1.899, 13.498], [10.405, 3.536, 23.768], [5.206, 7.572, 15.471], [10.366, 7.797, 20.048], [10.403, 10.226, 22.243], [5.153, 9.108, 21.955], [6.932, 5.249, 20.136], [5.113, 6.747, 19.678], [5.153, 6.386, 21.756], [5.154, 3.856, 21.946], [6.901, 3.537, 23.765], [3.453, 2.495, 19.866], [8.653, 9.111, 21.95], [5.214, 1.316, 19.614], [6.903, 4.975, 22.236], [10.406, 6.342, 23.708], [10.401, 1.093, 23.72], [3.538, 10.439, 19.951], [1.652, 9.106, 21.951], [10.314, 5.239, 20.028], [3.299, 7.777, 19.951], [1.652, 7.634, 23.34], [7.11, 1.477, 15.503], [3.427, 4.061, 18.413], [8.654, 3.861, 21.954], [10.445, 5.378, 16.394], [10.464, 2.432, 19.706], [6.895, 10.463, 20.016], [6.967, 9.162, 18.229], [5.161, 1.135, 21.759], [8.653, 6.388, 21.753], [3.4, 8.782, 23.77], [8.721, 10.498, 17.942], [0.103, 9.458, 16.27], [5.066, 2.693, 17.983], [6.873, 4.04, 18.467], [1.653, 2.387, 23.344], [8.901, 6.584, 16.233], [5.152, 7.635, 23.343], [1.766, 5.255, 18.294], [8.514, 2.782, 18.027], [10.405, 4.973, 22.237], [3.404, 6.34, 23.712], [1.658, 6.383, 21.754], [10.401, 8.783, 23.767], [3.403, 10.22, 22.242], [10.464, 9.127, 18.475], [6.902, 6.343, 23.711], [6.904, 8.784, 23.768], [8.654, 1.141, 21.759], [1.704, 1.41, 19.559], [1.655, 3.854, 21.95], [8.374, 5.396, 18.014], [3.404, 3.534, 23.767], [3.404, 4.972, 22.237], [8.652, 7.638, 23.338], [5.155, 2.389, 23.341], [3.406, 1.092, 23.711], [8.67, 1.399, 19.56], [1.649, 1.134, 21.762], [8.892, 7.902, 17.963], [5.165, 5.381, 18.197], [6.903, 10.226, 22.244], [8.685, 6.604, 19.685], [10.411, 10.47, 20.057], [3.456, 5.265, 20.131], [8.654, 2.388, 23.345], [6.975, 7.748, 19.716], [5.267, 5.712, 14.8], [6.908, 1.094, 23.719], [6.852, 2.532, 19.881], [5.973, 0.576, 17.611], [1.599, 6.661, 19.707], [2.498, 2.545, 15.627], [6.896, 8.042, 16.488], [3.392, 7.667, 15.953], [1.79, 4.791, 10.215], [8.386, 6.28, 11.421], [9.842, 7.341, 14.623], [1.342, 7.736, 17.968], [4.092, 0.246, 13.859], [6.968, 9.496, 12.658], [0.371, 8.788, 12.585], [4.556, 1.748, 15.493], [1.918, 6.271, 16.376], [3.789, 9.06, 19.283], [9.088, 0.462, 15.734], [5.008, 8.586, 18.461], [8.556, 1.986, 13.477], [3.082, 4.42, 16.311], [10.37, 4.015, 18.184], [1.554, 0.042, 17.982]]}, "structure_after_r2SCAN": {"cell_angstrom": [10.5, 10.5, 29.0], "elements": "O O O O O O Si Si O Si Si O Si Si O O O Si O O O O O Si O Si O O O O O O Si O O Si Si Si O Si O O O O Si O O O Si O O Si Si Si O Si O O O Si O Si O O O Si O O O Si O O O Hf O Hf O O Hf O O O O O Hf Hf O O O O O O Hf O Hf O O O O Hf O O O O O O Hf Hf Hf Hf O O Hf O O O Hf Hf O O O Hf O O O Hf Hf Hf O Hf O O O Hf Hf O O Hf O O O O O Hf Lu O O O Be O O Lu Lu O O Lu Be Lu O O O Lu O", "tags": "0100101101011100000011111000011001011101100101010000111000100011111111112112211222121222121121121111222111121211222221222121222221211211121121111111111111111111111", "positions_angstrom": [[6.141, 8.973, 7.525], [0.306, 1.836, 11.848], [9.391, 1.949, 9.285], [10.166, 5.298, 6.479], [0.987, 7.812, 10.096], [6.963, 2.756, 8.638], [8.342, 3.214, 9.442], [5.937, 1.635, 16.45], [1.742, 6.793, 5.707], [4.294, 8.709, 10.706], [8.683, 5.002, 7.085], [8.712, 0.471, 11.296], [7.107, 1.914, 13.864], [1.5, -0.245, 16.134], [5.403, 3.307, 6.68], [3.148, 7.397, 7.884], [1.824, 9.548, 8.208], [3.17, 6.574, 6.479], [3.683, 3.306, 8.658], [4.172, 9.455, 9.275], [5.577, 8.855, 14.07], [7.036, 5.762, 10.718], [8.457, 7.624, 12.224], [3.191, 3.834, 10.138], [2.897, 8.787, 11.605], [0.199, 6.823, 6.23], [8.494, 9.266, 6.801], [4.538, 7.1, 5.751], [6.724, 8.22, 5.23], [2.764, 2.501, 10.957], [2.132, 2.399, 17.718], [7.877, 6.436, 6.864], [0.592, 8.653, 8.795], [4.46, 4.626, 10.818], [10.077, 9.801, 9.279], [9.038, 0.416, 9.685], [9.574, 8.206, 13.325], [6.575, 4.449, 14.93], [7.638, 0.006, 9.04], [0.934, 5.204, 11.533], [6.474, 3.375, 13.711], [3.407, 5.007, 6.731], [8.854, 4.558, 8.659], [1.707, 6.491, 12.194], [5.357, 8.448, 6.168], [6.276, 0.852, 13.038], [4.016, 9.436, 6.51], [2.787, -0.26, 15.218], [8.147, 7.855, 6.019], [7.968, 3.675, 6.4], [6.979, 1.038, 6.692], [7.304, 10.127, 7.513], [1.757, 2.503, 12.232], [5.514, 5.734, 10.184], [8.012, 5.144, 14.985], [4.506, 4.257, 7.647], [0.11, 7.644, 7.632], [5.345, 5.358, 8.56], [4.836, 7.204, 10.493], [3.329, 9.028, 7.959], [9.567, 7.525, 5.251], [6.842, 2.643, 7.028], [8.361, 3.125, 11.097], [0.696, 1.174, 15.734], [5.211, 9.649, 11.59], [9.202, 1.947, 11.908], [1.305, 4.02, 12.631], [6.526, 3.427, 16.23], [9.877, 5.514, 11.326], [1.49, 7.976, 11.628], [8.798, 9.524, 13.942], [2.586, 1.758, 13.387], [10.673, 3.228, 23.596], [5.379, 7.456, 15.446], [10.627, 7.513, 19.901], [10.671, 9.918, 22.071], [5.421, 8.8, 21.784], [7.195, 4.951, 19.967], [5.371, 6.44, 19.518], [5.421, 6.078, 21.584], [5.422, 3.548, 21.774], [7.169, 3.229, 23.594], [3.692, 2.192, 19.713], [8.921, 8.804, 21.778], [5.462, 1.016, 19.463], [7.171, 4.667, 22.064], [10.674, 6.034, 23.536], [10.669, 0.785, 23.548], [3.82, 10.118, 19.747], [1.92, 8.798, 21.779], [10.568, 4.946, 19.852], [3.57, 7.483, 19.769], [1.92, 7.326, 23.168], [7.264, 1.282, 15.397], [3.679, 3.777, 18.271], [8.922, 3.553, 21.782], [10.673, 5.142, 16.217], [10.715, 2.141, 19.526], [7.143, 10.161, 19.859], [7.226, 8.86, 18.087], [5.429, 0.827, 21.587], [8.921, 6.081, 21.582], [3.668, 8.474, 23.598], [8.944, 10.215, 17.818], [0.263, 9.206, 16.103], [5.303, 2.4, 17.856], [7.14, 3.749, 18.297], [1.921, 2.079, 23.173], [9.09, 6.326, 16.08], [5.42, 7.328, 23.171], [2.024, 4.975, 18.141], [8.77, 2.466, 17.821], [10.673, 4.665, 22.065], [3.672, 6.032, 23.54], [1.926, 6.076, 21.582], [10.669, 8.476, 23.595], [3.671, 9.913, 22.07], [10.719, 8.835, 18.312], [7.17, 6.035, 23.539], [7.172, 8.477, 23.597], [8.922, 0.833, 21.587], [1.95, 1.109, 19.38], [1.923, 3.546, 21.778], [8.627, 5.104, 17.852], [3.672, 3.226, 23.595], [3.672, 4.664, 22.065], [8.92, 7.331, 23.166], [5.423, 2.081, 23.169], [3.674, 0.784, 23.539], [8.922, 1.117, 19.402], [1.917, 0.826, 21.59], [9.137, 7.621, 17.84], [5.418, 5.087, 18.047], [7.171, 9.919, 22.072], [8.945, 6.31, 19.527], [10.692, 10.177, 19.887], [3.722, 4.965, 19.971], [8.922, 2.08, 23.173], [7.217, 7.452, 19.562], [5.5, 5.618, 14.756], [7.176, 0.786, 23.547], [7.118, 2.236, 19.706], [6.18, 0.275, 17.459], [1.853, 6.384, 19.545], [2.69, 2.294, 15.517], [7.198, 7.775, 16.329], [3.531, 7.469, 15.801], [1.827, 4.765, 10.195], [8.442, 6.181, 11.383], [9.928, 7.162, 14.468], [1.591, 7.458, 17.814], [4.232, 0.05, 13.623], [7.046, 9.366, 12.551], [0.407, 8.75, 12.537], [4.713, 1.478, 15.388], [2.153, 5.983, 16.207], [4.048, 8.745, 19.052], [9.25, 0.294, 15.682], [5.251, 8.24, 18.193], [8.704, 1.947, 13.454], [3.342, 4.155, 16.16], [10.624, 3.736, 18.002], [1.793, -0.238, 17.772]]}, "run_times": ["melt and quench of 2 cells with the learned potential PET-MAD, 64 runs (163 atoms): 2,660 to 5,688 s each on 4 vCPUs (AMD EPYC, Intel Xeon).", "r²SCAN relaxation, 128 runs (163 atoms): 134 to 571 s each on 16 vCPUs (AMD EPYC, Intel Xeon).", "HSE06 single point, 4 runs (163 atoms): 427 to 854 s each on 16 vCPUs (AMD EPYC, Intel Xeon)."]}